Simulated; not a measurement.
{"formula": "YNbGe", "space_group": "I4/mmm", "property": "a calculation that gave no result", "of": {"calculation": "magnetocrystalline anisotropy", "settings": {"functional": "r2SCAN", "self-consistent": false}}, "method": {"name": "magnetocrystalline anisotropy, for the crystal as relaxed in r²SCAN", "program": "dft"}, "notes": ["The remaining notes are on the crystal's structure and ground state.", "r²SCAN can give a metal moments that are too large, or that the real one lacks, and can choose the wrong order."], "structure": {"cell": {"a": 3.996, "c": 15.864}, "sites": [["Y", "4e", 0, 0, 0.1761], ["Nb", "4c", 0, 0.5, 0], ["Ge", "4e", 0, 0, 0.376]], "relaxed_in": "r²SCAN", "starting_structure": "a calculated one from the Alexandria database"}, "ground_state": {"method": "r²SCAN", "program": "dft", "energy_above_hull_meV_per_atom": 31, "magnetic_order": "antiferromagnetic"}, "notes_on_the_results": {"notes": ["The anisotropy is not settled, since the spins' response to spin–orbit coupling could not be solved.", "The remaining notes are on the crystal's structure and ground state.", "The crystal lies 31 meV per atom above another structure of this formula, one from OQMD in space group P4/nmm."]}, "run_times": {"this_calculation": ["r²SCAN single point with force-theorem magnetic anisotropy, stopped by an error (12 atoms, 200 k-points, spin-polarised): 39 s on 16 vCPUs (Intel Xeon)."]}}